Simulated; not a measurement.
{"formula": "AuSbTe", "space_group": "C2/c", "property": "surface energy and band edges", "of": {"face": "(0 0 1)", "termination": "Te, with Au at 0.22 Å beneath it as cut"}, "method": {"name": "r²SCAN+rVV10 on a slab, with HSE06 for the band edges that are marked so", "program": "dft", "known_error": "In our tests on ten faces, ionisation energies were on average 0.4 eV off in HSE06 and 0.8 in r²SCAN, and up to 1.1 and 1.7 too low (MgO), and seven faces' affinities 0.3 and 0.4 eV off on average, and up to 0.9 and 1.2; the surface energy is untested."}, "notes": ["The band edges are the crystal's own, and leave out the face's states in the gap.", "The cut breaks 7.3 Au–Te (2.74 Å) bonds per nm², for the two new faces together.", "The slab is bare and stoichiometric. A learned potential (PET-OMat) chose its cut and starting positions, from which r²SCAN+rVV10 relaxed it, with its middle held. A reconstruction may have been missed.", "The values leave out spin–orbit coupling.", "The remaining notes are on the crystal's structure and ground state.", "Without spin–orbit coupling, a narrow gap in r²SCAN+rVV10 of a compound of Sb, Te, Hg or Tl can be too wide as well as too narrow."], "structure": {"cell": {"a": 12.053, "b": 4.527, "c": 12.442, "beta": 106}, "sites": [["Au", "8f", 0.1282, 0.2249, 0.1273], ["Sb", "8f", 0.0296, 0.2185, 0.9045], ["Te", "8f", 0.1995, 0.1507, 0.3544]], "relaxed_in": "r²SCAN+rVV10", "starting_structure": "a calculated one from the Open Quantum Materials Database", "slab": {"atoms": 24, "thickness_A": 23.9, "surface_cell": {"a": 4.53, "b": 6.44, "gamma": 110.6}}}, "values": {"surface_energy_J_per_m2": 0.6, "ionisation_energy_eV": 5.41, "electron_affinity_eV": 5.18, "ionisation_energy_hse06_eV": 5.55, "electron_affinity_hse06_eV": 5.12, "gap_at_face_eV": 0.08, "filled_surface_states_above_valence_top_eV": 0.15, "tensile_surface_stress_averaged_over_directions_N_per_m": 0.7, "outer_atoms_move_out_from_slab_middle_A": {"Te": 0.24}}, "ground_state": {"method": "r²SCAN+rVV10", "program": "dft", "energy_above_hull_meV_per_atom": 0, "magnetic_order": "none"}, "notes_on_the_results": {"notes": ["Another cut of this face gives 0.71 J/m²."]}, "run_times": {"this_property": ["The learned potential PET-OMat, first guess at the structure, which DFT may not use (12 atoms): 8 s on 4 vCPUs (AMD EPYC).", "The learned potential PET-OMat, screening and relaxations of candidate slabs, 3 runs (at most 128 atoms): from 27 s (1 face) to 4.0 min (16 faces) on 16 vCPUs (AMD EPYC), summing to 5.6 min.", "r²SCAN+rVV10 relaxation in a fixed cell (36 atoms, 8 k-points, cell with vacuum, 7 steps): 5 s on one H100 GPU.", "r²SCAN+rVV10 relaxation in a fixed cell, 2 runs (cell with vacuum, 7 steps): 18 s (12 atoms, 25 k-points) and 3.6 min (60 atoms, 4 k-points) on 16 vCPUs.", "r²SCAN+rVV10 single point, 2 runs (cell with vacuum): 4 s (36 atoms, 15 k-points) and 5 s (60 atoms, 9 k-points) on one H100 GPU.", "r²SCAN+rVV10 single point, 2 runs (12 atoms): 9 s (120 k-points) and 13 s (135 k-points) on 16 vCPUs (AMD EPYC).", "r²SCAN+rVV10 single point, 2 runs (12 atoms): 25 s (147 k-points) and 50 s (49 k-points, cell with vacuum) on 4 vCPUs.", "r²SCAN+rVV10 relaxation in a fixed cell, 6 runs (cell with vacuum): from 19 s (12 atoms, 20 k-points, 7 steps) to 2.4 min (24 atoms, 48 k-points, 11 steps) on 16 vCPUs (AMD EPYC), summing to 7.5 min.", "r²SCAN+rVV10 single point, 8 runs: from 20 s (12 atoms, 108 k-points, cell with vacuum) to 1.8 min (96 atoms, 9 k-points, cell with vacuum) on 16 vCPUs (AMD EPYC), summing to 6.5 min.", "r²SCAN+rVV10 single point, 2 runs (12 atoms, cell with vacuum): 14 s (16 k-points) and 16 s (20 k-points) on 4 vCPUs (AMD EPYC).", "r²SCAN+rVV10 single point with band energies, 3 runs (cell with vacuum): from 55 s (24 atoms, 49 k-points, bands at 26 k-points) to 4.5 min (96 atoms, 9 k-points, bands at 14 k-points) on 16 vCPUs (AMD EPYC), summing to 7.6 min.", "r²SCAN+rVV10 single point with band energies, 2 runs (12 atoms, bands at 1 k-point): 15 s (60 k-points) and 25 s (80 k-points) on 4 vCPUs (AMD EPYC).", "HSE06 single point with band energies, 3 runs (12 atoms, 60 k-points): from 58 s (bands at 17 k-points) to 63 s (bands at 16 k-points) on 16 vCPUs (AMD EPYC), summing to 3.0 min.", "HSE06 single point, 4 runs (cell with vacuum): from 34 s (12 atoms, 16 k-points) to 6.4 min (60 atoms, 4 k-points) on 16 vCPUs (AMD EPYC), summing to 11 min.", "Together these used 12 vCPU-hours and 13 s of an H100.", "These runs were for 4 cuts of its faces together."]}}